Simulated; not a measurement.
{"film": "amorphous Ga₂O₃", "defect": "one added H", "method": "Plane-wave PAW DFT in VASP 6.6.1, with the potentials In_d, Ga_d_GW, Zn, O and H, at 450 eV, in a periodic amorphous cell of about 72 metal atoms, made self-consistent at the one k-point (¼, ¼, ¼). Each run begins with a rough one in PBEsol, which in a charged cell gives a BRMIX warning, as it starts from neutral atoms. Every run is a single point at a structure that r²SCAN relaxed in our DFT code, in a cell that a learned potential had quenched. A defect's structure is a minimum from a search about one site. It needn't be the lowest there, nor its charge the stable one. The cell has one defect for about 100 O, and a uniform background cancels any charge. Its O are matched to the perfect film's by the least movement, which also names any vacant site, and a distance from the defect is from the nearest of that site and its H. r²SCAN and LAK are meta-GGAs, and HSE06 is a screened hybrid. A quadrupole coupling, as NMR sees it, is C_Q = eQV_zz/h, where V_zz is the largest principal value in size of the electric field gradient at the nucleus, with the atoms at rest and no spin. η is that tensor's asymmetry, from 0 to 1, and near 1 the sign of C_Q means little. Q is 2.85783 for ²H, −25.58 for ¹⁷O, 772 for ¹¹⁵In, 107 for ⁷¹Ga and 122 for ⁶⁷Zn, in mb (Pyykkö, Mol. Phys. 116, 1328, 2018), the last good to 8%. The cores are frozen, so their polarisation is left out. The atoms described are any H, any hydroxyl's O, the nearest metal to any H on metal and, where electrons are trapped, the nearby metal or pair of metals whose spheres gain most s electrons in r²SCAN. Beside an H, those must also match the metals that hold the electrons in our DFT code. If that leaves no O or no metal, the most changed one is added, which is that within 4 Å whose 1s level the defect moves most, up or down. In, Ga and Zn count as bonded to O within 2.65, 2.35 and 2.5 Å, and to H within 2.45, 2.2 and 2.25, and H to O within 1.3.", "film's_making": "The film is modelled by 8 cubic, periodic and stoichiometric cells of 180 atoms, with no surface and no hydrogen of their own. A learned potential cooled each from a melt, at 10 K/ps from 1,900 to 700 K, at no pressure. r²SCAN relaxed the cells to zero pressure, though a cube keeps a shear stress of about 1 GPa, and aged them: it put a vacancy (neutral, and +2) or a proton at each O, or a hydride beside each metal atom, relaxed, undid that and relaxed again, and kept any form that was over 0.04 eV lower with no O–O or metal–metal bond. A wider search can still find lower ones. A sputtered or ALD film isn't made so, and its structure may differ.", "known_errors": "Against PySCF's r²SCAN with all electrons in 11 small molecules, the gradients at In, Ga and Zn were on average 10 to 12% too small with the usual potentials, and 2 to 4% with semicore ones, which free the next s and p shells. With either they were about 4% too small at O, and 3% too large at H. In four cells of amorphous InGaZnO₄, semicore potentials raised In's by 10%, Ga's by 9% and Zn's by 4%. No value here is corrected for that. In five defects' cells with the usual potentials, a cutoff of 600 eV or four k-points moved an element's in r²SCAN by under 1% on average. No larger cell was tried, and no second code has repeated a film.", "lab_check": "Against seven measured couplings of Zn, Ga and O in crystalline oxides and hydroxides, r²SCAN's median miss was 20%, which misses our bar of 15%, LAK's 20% and HSE06's 18%. r²SCAN's were 20 to 26% too small at three Ga, 43% at the one Zn, and up to 17% too large at three O. With semicore potentials, which we tried afterwards, its median miss was 18%. We found none at In or H, or in a film.", "series": "Quadrupole couplings: added H atoms in amorphous Ga₂O₃", "cell": {"name": "cell 6, site 126", "atoms_with_no_defect": "Ga72 O108", "side_Å": 12.91, "film's_density_g/cm³": 5.26}, "charge": "−1", "hydrogen_is": "H on metal", "atoms_within_4_Å_of_the_defect_or_described_below,_by_their_numbers_in_this_cell,_xyz_in_Å": "H 180: 0.00 0.00 0.00; Ga 49: -1.53 0.14 0.03; O 132: 2.17 0.05 -0.48; Ga 15: 2.13 0.16 1.45; Ga 13: 1.75 -1.56 -1.19; O 134: -2.12 -1.55 0.44; O 107: 1.51 1.93 1.14; Ga 1: 1.70 1.98 -0.73; O 137: -1.87 1.54 1.23; O 123: 0.49 1.78 -2.18; O 139: 0.65 -1.06 -2.61; O 126: -2.43 0.67 -1.48; O 155: 1.76 -1.73 1.68; O 114: 0.86 -3.07 -0.67; Ga 45: -1.43 2.01 -2.33; O 96: 1.26 0.21 3.20; Ga 41: 1.29 0.53 -3.32; Ga 58: 0.66 -3.43 1.15; O 94: -1.78 -0.61 3.19; O 151: -0.45 -2.83 2.50; O 124: -2.06 -2.14 -2.44; Ga 11: 0.77 -1.63 3.40; Ga 69: -2.30 -2.26 2.19; Ga 29: -2.27 1.14 2.98; Ga 30: -2.62 -2.90 -0.74", "about_this_form": ["This form came from a search for H on metal, which usually isn't the lowest at this charge: in r²SCAN a hydroxyl beside a metal–metal bond is often lower."], "nuclei": [{"nucleus": "²H of atom 180", "is": "an H on metal", "neighbours_(and_how_many_O_each_metal_has)": "Ga at 1.53 Å (3 O); nearest O at 2.23 and 2.66 Å", "C_Q_MHz": {"r²SCAN": 0.085, "LAK": 0.09, "HSE06": 0.085}, "η": {"r²SCAN": 0.02, "LAK": 0.02, "HSE06": 0.02}}, {"nucleus": "¹⁷O of atom 137", "is": "the most changed O within 4 Å", "neighbours_(and_how_many_O_each_metal_has)": "Ga at 1.84 Å (4 O), Ga at 1.86 Å (4 O), Ga at 1.87 Å (3 O)", "from_the_defect_Å": 2.72, "in_the_perfect_film": "Ga at 1.85 Å (4 O), Ga at 1.87 Å (4 O), Ga at 1.93 Å (4 O)", "moved_from_there_Å": 0.1, "in_the_perfect_film_in_r²SCAN": {"C_Q_MHz": 4.57, "η": 0.39}, "C_Q_MHz": {"r²SCAN": 5.3, "LAK": 4.91, "HSE06": 5.52}, "η": {"r²SCAN": 0.22, "LAK": 0.23, "HSE06": 0.21}}, {"nucleus": "⁷¹Ga of atom 49", "is": "the nearest metal to an H on metal", "neighbours": "O at 1.83, 1.84 and 1.87 Å; H at 1.53 Å; nearest metal Ga at 3.01 Å", "from_the_defect_Å": 1.53, "in_the_perfect_film": "O at 1.79, 1.82, 1.85 and 1.89 Å; nearest metal Ga at 3.03 Å", "moved_from_there_Å": 1.14, "in_the_perfect_film_in_r²SCAN": {"C_Q_MHz": 11.8, "η": 0.6}, "C_Q_MHz": {"r²SCAN": -24.0, "LAK": -23.6, "HSE06": -24.4}, "η": {"r²SCAN": 0.6, "LAK": 0.61, "HSE06": 0.6}}], "other_atoms_within_4_Å": {"columns": "the atom (and its neighbours), its distance from the defect in Å, C_Q in MHz in the perfect film in r²SCAN, the same here in r²SCAN, LAK and HSE06, and η here in r²SCAN", "rows": ["O 132 (Ga3) 2.23 4.81 4.93 4.74 5.06 0.76", "Ga 15 (5 O) 2.58 -15.1 18.7 18.8 19.3 0.13", "Ga 13 (4 O) 2.63 12.8 -17.3 -17.6 -18.2 0.77", "O 134 (Ga3) 2.66 4.64 5.30 4.96 5.52 0.35", "O 107 (Ga3) 2.70 3.88 4.01 3.73 4.15 0.59", "Ga 1 (5 O) 2.71 22.3 15.1 15.2 15.6 0.63", "O 123 (Ga3) 2.86 6.31 6.06 5.71 6.23 0.32", "O 139 (Ga3) 2.89 5.60 5.76 5.35 5.94 0.44", "O 126 (Ga3) 2.92 5.09 5.01 4.74 5.16 0.20", "O 155 (Ga4) 2.98 -1.85 -2.37 -2.28 -2.44 0.19", "O 114 (Ga3) 3.26 4.95 5.13 4.80 5.32 0.14", "Ga 45 (5 O) 3.39 -21.5 -27.1 -27.2 -28.1 0.24", "O 96 (Ga3) 3.44 5.14 5.23 4.89 5.42 0.58", "Ga 41 (4 O) 3.60 8.2 11.1 11.0 11.5 0.36", "Ga 58 (5 O) 3.68 -11.1 -12.6 -12.7 -12.9 0.20", "O 94 (Ga3) 3.70 4.96 4.51 4.24 4.68 0.62", "O 151 (Ga3) 3.80 2.26 2.82 2.62 2.99 0.43", "O 124 (Ga3) 3.84 6.06 5.83 5.49 6.02 0.54", "Ga 11 (5 O) 3.84 -25.3 23.2 23.4 23.9 0.79", "Ga 69 (6 O) 3.90 -8.1 9.1 9.2 9.4 0.74", "Ga 29 (4 O) 3.92 -12.2 -13.3 -13.2 -13.8 0.36", "Ga 30 (5 O) 3.98 19.0 -19.2 -19.3 -19.9 0.49"]}, "run_times": ["r²SCAN ground state, with core levels and field gradients, in VASP, 2 runs (180 to 181 atoms): 647 to 689 s each on 16 vCPUs (AMD EPYC).", "LAK ground state, with core levels and field gradients, in VASP (181 atoms): 1,445 s on 16 vCPUs (Intel Xeon).", "HSE06 ground state, with core levels and field gradients, in VASP (181 atoms): 2,206 s on 16 vCPUs (Intel Xeon)."]}